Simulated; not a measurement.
{"formula": "Pd8Sb2Te", "space_group": "C2/m", "property": "Mössbauer parameters", "of": {"nucleus": "121Sb"}, "method": {"name": "r²SCAN", "program": "dft", "known_error": "In our tests its isomer shifts missed 16 measured ones by 0.5 mm/s on average, and its quadrupole couplings missed 83 measured ones of various elements, three of them Sb's, by 10% in the median."}, "notes": ["The parameters are for atoms at rest. Velocities are for the γ ray of 37.13 keV. The coupling is eQVzz, for the ground level's tabulated quadrupole moment Q of −543 mb (Stone, IAEA, INDC(NDS)-0833, 2021).", "The isomer shift is against InSb, from the density at the nucleus by a straight line that is fitted to the measured shifts of 16 sites. In our tests that line put InSb itself at +0.47 mm/s, and not at zero. How well it ranks similar crystals hasn't been tested.", "Spin–orbit coupling is left out, which can move the gradients at and beside Sb and Te. In our tests it moved some heavy elements' by next to nothing, and Bi's in Bi₂Se₃ by over half."], "structure": {"cell": {"a": 14.711, "b": 4.267, "c": 6.455, "beta": 111.66}, "sites": [["Pd", "4i", 0.0951, 0, 0.4476], ["Pd", "4i", 0.1685, 0, 0.9323], ["Pd", "4i", 0.3164, 0, 0.7353], ["Pd", "4i", 0.4755, 0, 0.2447], ["Sb", "4i", 0.3134, 0, 0.3236], ["Te", "2a", 0, 0, 0]], "relaxed_in": "r²SCAN", "starting_structure": "a calculated one from the Alexandria database"}, "values": {"sites": {"Sb": {"isomer_shift_mm_per_s": 1.83, "quadrupole_coupling_mm_per_s": -2.14, "Vzz_1e21_V_per_m2": 4.88, "asymmetry": 0.7, "Vzz_axis": "towards a neighbouring Pd"}}}, "ground_state": {"method": "r²SCAN", "program": "dft", "energy_above_hull_meV_per_atom": 39, "magnetic_order": "none"}, "notes_on_the_results": {"notes": ["By Löwdin's projections, Sb's valence shell holds 1.53 s and 3.33 p electrons, of which the p orbital along the axis of Vzz holds 1.07 electrons, and the two across it 1.13 each on average. These counts move charge from anions to cations, so they compare only between sites with like neighbours, and to about 0.03 electron. In our tests an imbalance of under 0.2 electron followed the gradient poorly. In a few test crystals an s electron was worth about −19 mm/s of shift, and a p electron +1."]}, "run_times": {"this_property": ["r²SCAN single point with electric field gradients, 2 runs (11 atoms): 18 s (480 k-points) and 25 s (1,080 k-points) on 16 vCPUs (AMD EPYC).", "r²SCAN single point (11 atoms, 480 k-points): 25 s on 16 vCPUs (AMD EPYC).", "Together these used 18 vCPU-minutes."]}}